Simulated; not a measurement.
{"formula": "Sr2InTiS5", "space_group": "Cmc2_1", "property": "magnetic ground state among collinear orders", "method": {"name": "r²SCAN", "program": "dft", "known_error": "On insulators without a U in our tests, it told rightly whether a magnet has a net moment or is an antiferromagnet in 124 of 135, missed measured ordered moments by 0.4 μB on average, and gave an order to 9 of 22 that really have none. Its competing phases and elements may have used any of our builds. Put on one zero, their energies agreed within 0.13 meV per atom in nine of ten, but about one magnetic run in fifty ended in another state."}, "notes": ["The moments are spins alone, and a site's is that within a sphere whose radius is about 0.4 of its atom's shortest bond.", "A label such as S4 counts that element's sites, in the structure's order."], "caution": "Some of these results are doubtful; see the notes after them.", "structure": {"cell": {"a": 3.955, "b": 17.092, "c": 12.392}, "sites": [["Sr", "4a", 0, 0.1154, 0], ["Sr", "4a", 0, 0.1392, 0.3812], ["In", "4a", 0, 0.4486, 0.2376], ["Ti", "4a", 0, 0.2192, 0.663], ["S", "4a", 0, 0.0578, 0.6225], ["S", "4a", 0, 0.2858, 0.0358], ["S", "4a", 0, 0.3076, 0.3033], ["S", "4a", 0, 0.3562, 0.683], ["S", "4a", 0, 0.4938, 0.9131]], "relaxed_in": "r²SCAN", "starting_structure": "a calculated one from the Alexandria database"}, "values": {"magnetic_order": "antiferromagnetic", "kind_of_order_is_decided_in_this_method": true, "net_moment_μB_per_formula_unit": 0.0, "site_moments_μB": {"Ti": [0.8, -0.8], "S4": [0.03, -0.03]}, "list_of_orders": [{"order": "spins opposed in none of the Ti–Ti pairs at 3.96 Å, all at 6.59 Å and all at 8.77 Å", "energy_meV_per_magnetic_atom": -1.3}, {"order": "the ground state's order (spins opposed in none of the Ti–Ti pairs at 3.96 Å, all at 6.59 Å and none at 8.77 Å)", "energy_meV_per_magnetic_atom": -1.3}, {"order": "spins opposed in none of the Ti–Ti pairs at 3.96 Å, half at 6.59 Å and none at 8.77 Å", "energy_meV_per_magnetic_atom": -0.6}, {"order": "spins opposed in none of the Ti–Ti pairs at 3.96 Å, half at 6.59 Å and all at 8.77 Å", "energy_meV_per_magnetic_atom": -0.6}, {"order": "parallel spins", "energy_meV_per_magnetic_atom": 0}, {"order": "spins opposed in all of the Ti–Ti pairs at 3.96 Å, half at 6.59 Å and half at 8.77 Å", "energy_meV_per_magnetic_atom": 13.2}]}, "ground_state": {"method": "r²SCAN", "program": "dft", "energy_above_hull_meV_per_atom": 58}, "notes_on_the_results": {"notes": ["By their coarse meshes of k-points, the list's energies can be several meV off.", "Spins are parallel out to 3.96 Å, and opposed in all of the Ti–Ti pairs at 6.59 Å and in none at 7.91 Å. The spins form alternating (001) layers, 6.2 Å apart.", "This is the lowest state found from nine collinear starts. The list's distances and energies, per Ti, are from rougher runs with fewer k-points, on the structure relaxed from parallel spins. With the full k-points, and relaxed only where that promised a gain, this state lies 1.3 meV per Ti below parallel spins. Relaxing this order promised next to no gain, so its structure is the one to which the parallel start relaxed. The order that is lowest in the list has no final run to set against this one, so the pattern of the opposed spins is in doubt. The list leaves out further states, from +0.1 up.", "Without a U, the gap in r²SCAN of a compound with moments on an open d shell can be several times too narrow."]}}